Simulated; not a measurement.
{"capacitor": "A film of tetragonal (P4mm) PbTiO₃ (001), 17 cation planes thick, ending in PbO, at the polar bulk's lattice, between RuO₂-ended SrRuO₃(001) electrodes, with Ba in place of all the outermost cations at the top face", "model": "It's a periodic stack at 0 K, which starts as one domain with abrupt, coherent interfaces, though the search may move their outermost anions. One slab of the electrode joins the film's top to the next image's bottom, which shorts the capacitor. The cell's area is 15.0 Å², each plane has 1 of the film's cations, and the electrodes are strained onto it. All but three planes at each face of the film move sideways as one, so in its middle the octahedra can't tilt, nor the film polarise in its plane. Each electrode is centred on the fourfold axis of a simple perovskite's cell, and the stack is held to whatever symmetry it has.", "method": "Plane-wave PAW DFT in VASP 6.6.1 at 520 eV, with 6 irreducible k-points, Gaussian smearing of 0.15 eV and no spin. For each face the learned potential PET-MAD proposed structures, from the registries that keep a simple perovskite's fourfold axis, at one orientation of the electrode. The whole stack's atoms and its third cell vector were then relaxed in r²SCAN+rVV10, with PET-MAD proposing the steps. Every other method is a single point on that structure. A barrier is the distance from the Fermi level to the film's band edge, extrapolated to its outermost cations along the straight line of the electrostatic potential at its middle's atoms, whose slope is the field. In a polar (001) fluorite that line is fitted with a tail from each face, which falls to 31% a plane, so its field is the one that the middle would have without the faces' distortions. r²SCAN+rVV10's edges are those of a crystal that repeats the film's middle, on a Γ-centred mesh and without spin–orbit coupling. Each other method's edges are those, moved by its difference from r²SCAN+rVV10 in the bulk. r²SCAN+rVV10, PBEsol, LDA and RPBE, whose gaps are too small, are each self-consistent in the whole stack, as is TASK, whose gap is wider. The values with HSE06's edges keep r²SCAN+rVV10's potential and Fermi level in the stack. HSE06's shift of the bulk's edges is calculated with the PAW file Pb_d, and everything else with Pb_d_GW. The polarisation is the Berry phase of the crystal that repeats the middle, and the displacement field adds the electrons' response to the film's field, by PBEsol's optical permittivity. A layer's offset is null where it lacks a fifth or more of the bulk's anions. A contact is a pair within 1.2 times the sum of its covalent radii, and isn't a bond where anions lie between two metals.", "known_errors": "These ideal interfaces miss our marks against measured ones, which are rough, oxidised and full of defects. Our 52 barriers with HSE06's edges are a mean of 0.6 eV (28%) off, counting three that we couldn't calculate as wholly wrong, and their changes between electrodes 0.47 eV (94%), with 71% of signs right. In GaN the Fermi level always came out too near the valence band, by up to 1.2 eV. In our own tests, HSE06 in the whole stack differed from its edges alone by a mean of 0.15 eV, and by up to 0.7 (25%). An electrode twice as thick moved two stacks' barriers by up to 0.07 eV (3%), and Quantum ESPRESSO matched VASP's PBEsol barriers to a mean of 0.01 eV (under 1%). The barriers' changes on switching also miss our mark. Eight are a mean of 0.7 eV (130%) from measured ones, which is worse than guessing no change. SrRuO₃'s screening length on BaTiO₃ is 2.1 and 3.4 times two measured ones. An electrode twice as thick moved two stacks' changes by 0.05 eV (14 and 10%). The four built-in voltages that we checked against measurements were a mean of 1.3 V (about 190%) off, and two had the wrong sign. These energies have no measured values to be checked against. Faces of nearly the same energy can have very different barriers, and the search can miss a lower one. Between HfO₂, Hf₀.₅Zr₀.₅O₂ and ZrO₂ on one electrode, beyond the usual shift between those films, 30% of the barriers differed by over 0.25 eV (14% of their mean), and the worst by 2.5 eV, which can reverse the change on switching. So such a difference may come from the face that was found, and not from the film or electrode.", "numerical_checks": {"polarised_upwards": "The relaxation took 14 DFT points, and left a largest force of 0.023 eV/Å. A single point with spin ended with moments of up to 1.55 µB, on Ru, and an energy 0.885 eV a cell lower. A finer k-mesh moves PBEsol's barriers by up to 0.094 eV (5.5% of its gap), and the voltage across the film from -1.147 to -1.063 V (by 7%). Spin moves r²SCAN+rVV10's barriers by up to 0.062 eV (3.0% of its gap), and the voltage across the film from -1.416 to -1.314 V (by 7%).", "polarised_downwards": "The relaxation took 8 DFT points, and left a largest force of 0.017 eV/Å. A single point with spin ended with moments of up to 1.60 µB, on Ru, and an energy 0.960 eV a cell lower. A finer k-mesh moves PBEsol's barriers by up to 0.027 eV (1.6% of its gap), and the voltage across the film from 1.311 to 1.290 V (by 2%). Spin moves r²SCAN+rVV10's barriers by up to 0.156 eV (7.6% of its gap), and the voltage across the film from 1.491 to 1.333 V (by 11%)."}, "doubts": ["Some of these results are doubtful; see the notes after them."], "the_film's_bulk": {"lattice": "stress-free", "atoms_in_its_cell": 5, "that_cell's_r²SCAN+rVV10_edges_A": [3.879, 3.879, 4.179], "angles_deg": [90.0, 90.0, 90.0], "gaps_eV": {"r²SCAN+rVV10": 2.04, "PBEsol": 1.7, "LDA": 1.64, "RPBE": 1.78, "TASK": 2.55, "HSE06": 2.94}, "the_polar_phase's_r²SCAN+rVV10_polarisation_across_the_film_uC_per_cm2": 91.8, "its_PBEsol_optical_permittivity": 6.77}, "the_electrodes": {"crystal": "cubic perovskite SrRuO₃", "face": "RuO₂-ended SrRuO₃(001)", "r²SCAN+rVV10_bulk_a_b_c_A": [3.919, 3.919, 3.919], "principal_strains_to_fit_the_film_percent": [-1.0, -1.0], "atomic_planes": 7, "atoms_in_its_first_plane": {"Ru": 1, "O": 2}}, "on_switching": {"about": "Each electrode keeps one registry in both polarities, but its bonding can change. The effective screening length is ε₀ times the barrier's change over the displacement field's, and is negative where that bonding outweighs the imperfect screening.", "the_bottom_electrode": {"electron_barrier_with_the_polarisation_pointing_away_less_towards_it_eV": {"the_methods_agree_in_sign": "yes", "PBEsol_on_a_finer_k-mesh": 0.9, "r²SCAN+rVV10_with_spin": 0.96}}, "the_top_electrode": {"electron_barrier_with_the_polarisation_pointing_away_less_towards_it_eV": {"the_methods_agree_in_sign": "yes", "PBEsol_on_a_finer_k-mesh": 1.45, "r²SCAN+rVV10_with_spin": 1.69}}, "built-in_voltage_as_the_top's_electron_barrier_less_the_bottom's_interpolated_to_no_displacement_field_V": {"the_methods_agree_in_sign": "too close to tell"}, "mean_of_the_two_electron_barriers_upwards_less_downwards_eV": {"r²SCAN+rVV10": -0.43, "PBEsol": -0.31, "LDA": -0.29, "RPBE": -0.33, "TASK": -0.49, "the_methods_agree_in_sign": "yes"}, "energy_polarised_upwards_less_downwards_J_per_m2": {"r²SCAN+rVV10": -0.03, "PBEsol": -0.02, "LDA": -0.18, "RPBE": 0.35, "the_methods_agree_in_sign": "no", "PBEsol_on_a_finer_k-mesh": -0.04, "r²SCAN+rVV10_with_spin": 0.05}, "r²SCAN+rVV10_voltage_on_the_top_electrode_that_would_make_both_equally_stable_to_first_order_V": 0.02}, "what_the_change_does": {"about": "These are against the same capacitor with no change. The changed face was searched afresh, so they include any change in its reconstruction or registry, which can outweigh a small change's own effect.", "without_the_change": "It stays polar, with 76% of the bulk's polarisation across its middle.", "polarised_upwards": {"outcome": "It stays polar, with 54% of the bulk's polarisation across its middle.", "shift_of_the_top's_electron_barrier_eV": {"the_methods_agree_in_sign": "yes"}}, "polarised_downwards": {"outcome": "It stays polar, with 65% of the bulk's polarisation across its middle.", "shift_of_the_top's_electron_barrier_eV": {"r²SCAN+rVV10": 0.26, "PBEsol": 0.21, "LDA": 0.21, "RPBE": 0.21, "TASK": 0.26, "the_methods_agree_in_sign": "yes"}}}, "polarised_upwards": {"outcome": "It stays polar, with 54% of the bulk's polarisation across its middle.", "between_the_outermost_cation_planes_A": 32.06, "barriers_at_the_bottom_and_top_eV": {"HSE06's edges on r²SCAN+rVV10's line-up": {"for_electrons": [1.68], "for_holes": [1.15]}, "r²SCAN+rVV10": {"for_electrons": [1.16, -0.26], "for_holes": [0.77, 2.19]}, "PBEsol": {"for_electrons": [0.86, -0.29], "for_holes": [0.73, 1.88]}, "LDA": {"for_electrons": [0.81, -0.3], "for_holes": [0.72, 1.83]}, "RPBE": {"for_electrons": [0.93, -0.28], "for_holes": [0.74, 1.95]}, "TASK": {"for_electrons": [1.38, -0.23], "for_holes": [1.06, 2.67]}, "PBEsol_on_a_finer_k-mesh": {"for_electrons": [0.87, -0.2], "for_holes": [0.72, 1.78]}, "r²SCAN+rVV10_with_spin": {"for_electrons": [1.1, -0.22], "for_holes": [0.84, 2.15]}}, "r²SCAN+rVV10_in_the_middle": {"upward_polarisation_of_its_structure_at_no_field_uC_per_cm2": 49.5, "upward_displacement_field_uC_per_cm2": 46.9, "strain_across_the_film_percent": -4.0}, "r²SCAN+rVV10_cation_planes_from_the_bottom": {"height_A": [0.0, 1.9, 3.97, 5.92, 7.98, 9.93, 11.99, 13.95, 16.0, 17.96, 20.02, 21.97, 24.03, 25.98, 28.04, 29.99, 32.06], "cations'_offset_above_their_layer's_anions_A": [0.22, 0.15, 0.22, 0.18, 0.21, 0.18, 0.21, 0.18, 0.21, 0.18, 0.21, 0.18, 0.21, 0.18, 0.2, 0.16, 0.21], "that_offset_in_the_bulk_A": [0.47, 0.34, 0.47, 0.34, 0.47, 0.34, 0.47, 0.34, 0.47, 0.34, 0.47, 0.34, 0.47, 0.34, 0.47, 0.34, 0.47], "states_at_the_Fermi_level_per_eV_and_cation": [0.034, 0.012, 0.0016, 0.00047, 3.9e-05, 2e-05, 1.1e-06, 1.3e-06, 1.9e-06, 7.3e-06, 1.5e-05, 0.0002, 0.00018, 0.019, 0.0019, 0.13, 0.029], "cations'_mean_Bader_charge_e": [1.45, 2.31, 1.44, 2.32, 1.44, 2.32, 1.44, 2.32, 1.44, 2.32, 1.44, 2.32, 1.44, 2.32, 1.43, 2.28, 1.55]}, "r²SCAN+rVV10_interfaces": {"bottom": {"outermost_cations_to_the_electrode's_first_plane_A": 2.25, "that_plane's_buckling_A": 0.1, "outermost_non-metals'_heights_beyond_those_cations_A": {"O": [0.22]}, "contacts_from_the_film_to_the_electrode": [{"pair": "O–Ru", "per_nm2": 6.6, "shortest_and_mean_A": [1.96, 1.96]}, {"pair": "Pb–Ru", "per_nm2": 26.6, "shortest_and_mean_A": [3.5, 3.5]}], "Bader_charge_of_the_electrode's_nearer_half_e_per_nm2": -0.14, "outermost_non-metals'_mean_Bader_charges_e": {"O": -1.13}, "search": "Of 2 structures relaxed on PET-MAD, no other was distinct and low enough to try in DFT."}, "top": {"outermost_cations_to_the_electrode's_first_plane_A": 1.93, "that_plane's_buckling_A": 0.02, "outermost_non-metals'_heights_beyond_those_cations_A": {"O": [-0.21]}, "contacts_from_the_film_to_the_electrode": [{"pair": "O–Ru", "per_nm2": 6.6, "shortest_and_mean_A": [2.15, 2.15]}, {"pair": "Ba–O", "per_nm2": 26.6, "shortest_and_mean_A": [2.73, 2.73]}, {"pair": "Ba–Ru", "per_nm2": 26.6, "shortest_and_mean_A": [3.36, 3.36]}, {"pair": "Ba–Sr", "per_nm2": 6.6, "shortest_and_mean_A": [3.97, 3.97]}], "Bader_charge_of_the_electrode's_nearer_half_e_per_nm2": -2.36, "outermost_non-metals'_mean_Bader_charges_e": {"O": -1.22}, "search": "Of 2 structures relaxed on PET-MAD, no other was distinct and low enough to try in DFT."}}, "r²SCAN+rVV10_structure": {"formula": "Pb8O36Ti8Ba1Ru4Sr3", "cell_A": [[3.879, 0.0, 0.0], [0.0, 3.879, 0.0], [0.0, 0.0, 48.252]], "atoms_x_y_z_A": "O 0.00 1.94 -6.26; O 1.94 0.00 -6.26; Ru 1.94 1.94 -6.23; O 1.94 1.94 -4.26; Sr 0.00 0.00 -4.18; O 0.00 1.94 -2.28; O 1.94 0.00 -2.28; Ru 1.94 1.94 -2.18; O 1.94 1.94 -0.22; Pb 0.00 0.00 0.00; O 1.94 0.00 1.74; O 0.00 1.94 1.74; Ti 1.94 1.94 1.90; O 1.94 1.94 3.76; Pb 0.00 0.00 3.97; O 1.94 0.00 5.74; O 0.00 1.94 5.74; Ti 1.94 1.94 5.92; O 1.94 1.94 7.77; Pb 0.00 0.00 7.98; O 1.94 0.00 9.75; O 0.00 1.94 9.75; Ti 1.94 1.94 9.93; O 1.94 1.94 11.78; Pb 0.00 0.00 11.99; O 1.94 0.00 13.77; O 0.00 1.94 13.77; Ti 1.94 1.94 13.95; O 1.94 1.94 15.80; Pb 0.00 0.00 16.00; O 1.94 0.00 17.78; O 0.00 1.94 17.78; Ti 1.94 1.94 17.96; O 1.94 1.94 19.81; Pb 0.00 0.00 20.02; O 1.94 0.00 21.79; O 0.00 1.94 21.79; Ti 1.94 1.94 21.97; O 1.94 1.94 23.82; Pb 0.00 0.00 24.03; O 1.94 0.00 25.80; O 0.00 1.94 25.80; Ti 1.94 1.94 25.98; O 1.94 1.94 27.83; Pb 0.00 0.00 28.04; O 1.94 0.00 29.83; O 0.00 1.94 29.83; Ti 1.94 1.94 29.99; O 1.94 1.94 31.85; Ba 0.00 0.00 32.06; O 0.00 1.94 33.98; O 1.94 0.00 33.98; Ru 1.94 1.94 34.00; O 1.94 1.94 35.98; Sr 0.00 0.00 36.03; O 0.00 1.94 37.99; O 1.94 0.00 37.99; Ru 1.94 1.94 38.01; O 1.94 1.94 39.99; Sr 0.00 0.00 40.03"}}, "polarised_downwards": {"outcome": "It stays polar, with 65% of the bulk's polarisation across its middle.", "between_the_outermost_cation_planes_A": 32.57, "barriers_at_the_bottom_and_top_eV": {"HSE06's edges on r²SCAN+rVV10's line-up": {"for_electrons": [0.66, 2.15], "for_holes": [2.2, 0.71]}, "r²SCAN+rVV10": {"for_electrons": [0.14, 1.63], "for_holes": [1.83, 0.34]}, "PBEsol": {"for_electrons": [-0.06, 1.25], "for_holes": [1.68, 0.37]}, "LDA": {"for_electrons": [-0.11, 1.19], "for_holes": [1.67, 0.37]}, "RPBE": {"for_electrons": [-0.02, 1.33], "for_holes": [1.72, 0.37]}, "TASK": {"for_electrons": [0.24, 1.9], "for_holes": [2.23, 0.58]}, "PBEsol_on_a_finer_k-mesh": {"for_electrons": [-0.03, 1.26], "for_holes": [1.65, 0.36]}, "r²SCAN+rVV10_with_spin": {"for_electrons": [0.14, 1.47], "for_holes": [1.82, 0.49]}}, "upward_field_in_the_film_MV_per_cm": {"r²SCAN+rVV10": 4.6, "PBEsol": 4.0, "LDA": 4.0, "RPBE": 4.1, "TASK": 5.1}, "r²SCAN+rVV10_in_the_middle": {"upward_polarisation_of_its_structure_at_no_field_uC_per_cm2": -59.6, "upward_displacement_field_uC_per_cm2": -56.9, "strain_across_the_film_percent": -3.2}, "r²SCAN+rVV10_cation_planes_from_the_bottom": {"height_A": [0.0, 2.11, 4.04, 6.14, 8.08, 10.18, 12.13, 14.22, 16.17, 18.27, 20.22, 22.31, 24.27, 26.36, 28.33, 30.38, 32.57], "cations'_offset_above_their_layer's_anions_A": [-0.27, -0.21, -0.26, -0.22, -0.26, -0.22, -0.26, -0.22, -0.26, -0.22, -0.26, -0.22, -0.26, -0.22, -0.24, -0.25, -0.24], "that_offset_in_the_bulk_A": [-0.47, -0.34, -0.47, -0.34, -0.47, -0.34, -0.47, -0.34, -0.47, -0.34, -0.47, -0.34, -0.47, -0.34, -0.47, -0.34, -0.47], "states_at_the_Fermi_level_per_eV_and_cation": [0.1, 0.022, 0.0028, 0.0013, 5e-05, 4.5e-05, 9.6e-07, 1.9e-06, 1.5e-07, 2.6e-07, 1e-06, 5e-06, 3.2e-05, 0.0001, 0.00072, 0.0048, 0.022], "cations'_mean_Bader_charge_e": [1.44, 2.3, 1.43, 2.31, 1.44, 2.31, 1.44, 2.31, 1.44, 2.31, 1.44, 2.31, 1.44, 2.31, 1.44, 2.28, 1.57]}, "r²SCAN+rVV10_interfaces": {"bottom": {"outermost_cations_to_the_electrode's_first_plane_A": 1.76, "that_plane's_buckling_A": 0.1, "outermost_non-metals'_heights_beyond_those_cations_A": {"O": [-0.27]}, "contacts_from_the_film_to_the_electrode": [{"pair": "O–Ru", "per_nm2": 6.6, "shortest_and_mean_A": [2.09, 2.09]}, {"pair": "Pb–Ru", "per_nm2": 26.6, "shortest_and_mean_A": [3.29, 3.29]}, {"pair": "Pb–Sr", "per_nm2": 6.6, "shortest_and_mean_A": [3.89, 3.89]}], "Bader_charge_of_the_electrode's_nearer_half_e_per_nm2": -2.62, "outermost_non-metals'_mean_Bader_charges_e": {"O": -1.17}, "search": "Of 2 structures relaxed on PET-MAD, no other was distinct and low enough to try in DFT."}, "top": {"outermost_cations_to_the_electrode's_first_plane_A": 2.26, "that_plane's_buckling_A": 0.11, "outermost_non-metals'_heights_beyond_those_cations_A": {"O": [0.24]}, "contacts_from_the_film_to_the_electrode": [{"pair": "O–Ru", "per_nm2": 6.6, "shortest_and_mean_A": [1.94, 1.94]}, {"pair": "Ba–O", "per_nm2": 26.6, "shortest_and_mean_A": [3.0, 3.0]}, {"pair": "Ba–Ru", "per_nm2": 26.6, "shortest_and_mean_A": [3.5, 3.5]}, {"pair": "Ba–Sr", "per_nm2": 6.6, "shortest_and_mean_A": [4.2, 4.2]}], "Bader_charge_of_the_electrode's_nearer_half_e_per_nm2": -0.47, "outermost_non-metals'_mean_Bader_charges_e": {"O": -1.12}, "search": "Of 2 structures relaxed on PET-MAD, no other was distinct and low enough to try in DFT."}}, "r²SCAN+rVV10_structure": {"formula": "Ba1O36Ti8Pb8Ru4Sr3", "cell_A": [[3.879, 0.0, 0.0], [0.0, 3.879, 0.0], [0.0, 0.0, 48.675]], "atoms_x_y_z_A": "Sr 0.00 0.00 -7.86; O 1.94 1.94 -7.82; Ru 1.94 1.94 -5.84; O 0.00 1.94 -5.81; O 1.94 0.00 -5.81; Sr 0.00 0.00 -3.89; O 1.94 1.94 -3.80; Ru 1.94 1.94 -1.82; O 0.00 1.94 -1.72; O 1.94 0.00 -1.72; Pb 0.00 0.00 0.00; O 1.94 1.94 0.27; Ti 1.94 1.94 2.11; O 1.94 0.00 2.32; O 0.00 1.94 2.32; Pb 0.00 0.00 4.04; O 1.94 1.94 4.30; Ti 1.94 1.94 6.14; O 1.94 0.00 6.35; O 0.00 1.94 6.35; Pb 0.00 0.00 8.08; O 1.94 1.94 8.35; Ti 1.94 1.94 10.18; O 1.94 0.00 10.40; O 0.00 1.94 10.40; Pb 0.00 0.00 12.13; O 1.94 1.94 12.39; Ti 1.94 1.94 14.22; O 1.94 0.00 14.44; O 0.00 1.94 14.44; Pb 0.00 0.00 16.17; O 1.94 1.94 16.44; Ti 1.94 1.94 18.27; O 1.94 0.00 18.48; O 0.00 1.94 18.48; Pb 0.00 0.00 20.22; O 1.94 1.94 20.48; Ti 1.94 1.94 22.31; O 1.94 0.00 22.53; O 0.00 1.94 22.53; Pb 0.00 0.00 24.27; O 1.94 1.94 24.53; Ti 1.94 1.94 26.36; O 1.94 0.00 26.58; O 0.00 1.94 26.58; Pb 0.00 0.00 28.33; O 1.94 1.94 28.57; Ti 1.94 1.94 30.38; O 1.94 0.00 30.63; O 0.00 1.94 30.63; Ba 0.00 0.00 32.57; O 1.94 1.94 32.81; Ru 1.94 1.94 34.75; O 0.00 1.94 34.86; O 1.94 0.00 34.86; Sr 0.00 0.00 36.77; O 1.94 1.94 36.85; Ru 1.94 1.94 38.82; O 0.00 1.94 38.85; O 1.94 0.00 38.85"}}, "notes_on_the_results": {"doubts": ["With the film polarised upwards, in r²SCAN+rVV10 a band edge at a face is past the Fermi level, so carriers have spilled into the film. ", "With the film polarised downwards, spin moves r²SCAN+rVV10's barriers by up to 0.156 eV (7.6% of its gap), and the voltage across the film from 1.491 to 1.333 V (by 11%).", "With the film polarised downwards, in r²SCAN+rVV10 a band edge at a face is within 0.3 eV of the Fermi level or past it, so carriers may spill into the film and screen it more than they would with the true gap.", "In the capacitor that it's compared with, in r²SCAN+rVV10 a band edge at a face is within 0.3 eV of the Fermi level or past it, so carriers may spill into the film and screen it more than they would with the true gap."]}, "run_times": ["r²SCAN+rVV10 relaxation of the film's bulk crystal in VASP (5 atoms): 538 s on 32 vCPUs (AMD EPYC).", "r²SCAN+rVV10, PBEsol, LDA, RPBE, TASK band edges of the film's bulk crystal in VASP (5 atoms): 48 s on 32 vCPUs (AMD EPYC).", "r²SCAN+rVV10, HSE06 band edges of the film's bulk crystal in VASP (5 atoms): 689 s on 32 vCPUs (AMD EPYC).", "r²SCAN+rVV10 Berry phases and PBEsol optical permittivity of the film's bulk crystal in VASP (5 atoms): 880 s on 32 vCPUs (AMD EPYC).", "r²SCAN+rVV10 relaxation of an electrode's bulk crystal in VASP (5 atoms): 482 s on 16 vCPUs (AMD EPYC).", "search for an interface's structure with the learned potential PET-MAD, 4 runs (35 atoms): 53 to 68 s each on 8 vCPUs (AMD EPYC, Intel Xeon).", "first relaxation of a capacitor with the learned potential PET-MAD, 3 runs (60 atoms): 11 to 16 s each on 8 vCPUs (AMD EPYC).", "r²SCAN+rVV10 relaxation of a capacitor in VASP, with steps from PET-MAD, 4 runs (60 atoms): 1,167 to 3,045 s each on 32 vCPUs (AMD EPYC, Intel Xeon).", "r²SCAN+rVV10 single point of a capacitor in VASP, with Bader charges by critic2, 3 runs (60 atoms): 336 to 391 s each on 32 vCPUs (AMD EPYC).", "PBEsol, LDA, RPBE single points of a capacitor in VASP, 3 runs (60 atoms): 304 to 458 s each on 32 vCPUs (AMD EPYC).", "PBEsol single point of a capacitor in VASP, 3 runs (60 atoms): 416 to 558 s each on 32 vCPUs (AMD EPYC).", "r²SCAN+rVV10 single point of a capacitor with spin in VASP, 3 runs (60 atoms): 1,000 to 1,530 s each on 32 vCPUs (AMD EPYC, Intel Xeon).", "TASK single point of a capacitor in VASP, 3 runs (60 atoms): 338 to 624 s each on 32 vCPUs (AMD EPYC, Intel Xeon).", "r²SCAN+rVV10 band edges and Berry phase of a crystal that repeats the film's middle in VASP, 3 runs (5 atoms): 122 to 162 s each on 32 vCPUs (AMD EPYC)."]}